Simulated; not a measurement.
{"material": "amorphous Zr₂Al₂O₇", "defect": "Pt in place of Al", "method": "These results are calculated by density functional theory, in the hybrid HSE06 unless a key names another functional. The film is modelled by 6 periodic cells, with no surface, which were chosen from 8 for a low energy and a wide gap. First the learned potential PET-MAD-S 1.6 quenched them from the melt at about 60 K/ps, with springs to keep hot anions from pairing. r²SCAN then aged each by keeping whichever of over 100 local disturbances lowered it, and r²SCAN+rVV10 relaxed it to zero stress. Plain r²SCAN then relaxed its atoms once more. Each site is a random Al atom of a cell. The film only relaxes about the defect, and isn't melted or annealed with it, so an impurity that was there during growth may be bonded otherwise. Our plane-wave PAW DFT code relaxed each charge at fixed volume and spin, first in r²SCAN (500 eV) from distorted starts and from the neighbouring charges' structures, and then in HSE06 (450 eV) from the best of those, at Γ. Spin–orbit coupling and zero-point motion are left out. Charged cells have Kumagai and Oba's correction, and vertical levels that of Gake et al., both in our own code, with the film's dielectric constants from perturbation theory in r²SCAN, at Γ in one to three of its cells.", "known_error": "In our tests, mostly on vacancies, H and main-group guests in oxides and nitrides, a site's thermodynamic level in HSE06 moved by 0.05 eV in VASP at the same structures (root mean square), by 0.2 in a cell four times as large, and by 0.2 with 60% more starts, which moved a mean of six sites by 0.1. Most hardly moved, and a few by 1 eV or more. Those starts moved HSE06's vertical levels by 0.4 eV, and formation energies in both HSE06 and r²SCAN by 0.2, apart from two sites in Si₃N₄. Where we compared them, HSE06's gaps of such cells lay from about 1.5 eV under measured ones (SiO₂ and AlN) to about 1 over (Nb₂O₅), so whether a level near an edge is in a real film's gap isn't settled.", "check_against_measurements": "In HSE06, eleven vertical levels in amorphous oxides were 0.9 eV from measured absorption, photoemission and detrapping energies (root mean square), which misses our bar of 0.6, though an absorption also has the attraction that these leave out. The error in a change was 1.2 eV, against 2.1 for predicting none. HSE06's thermodynamic levels in two silicate glasses failed against redox potentials in melts: under 80% of pairs were in order, and changes were worse than predicting none. A melt compensates each charge and these cells don't, and the errors follow the defect's charge, by about 1 eV for each unit.", "definitions": "A level is the Fermi level at which two relaxed charges are equal in energy, whatever barrier lies between them. A vertical level keeps the atoms of its first charge, and has no attraction between electron and hole. Each method's edges are its own highest filled and lowest empty levels of the same cell with nothing added. They can be tail states, and they and the film's own traps can lie on the miscoordinated atoms that a fast quench leaves. U is the level at which a charge gains an electron less that at which it loses one. It is given only at sites where every carrier is on or beside the defect, and the spin on the Pt changes in both steps with no bond between anions made or broken, so its mean needn't be the difference of the mean levels. A carrier counts as spread if under about half of it lies in a sphere of 15 atoms' volume. So small a cell can't hold a shallow, hydrogen-like state. A state with no unpaired electron is spin-restricted. Each method has its own state of each charge, which is the lowest that it found, except that one with a spread carrier has to be 0.7 eV lower to count, and one with a carrier trapped elsewhere 0.5 eV. Charges that weren't tried can be lower, as the film itself can trap further carriers. A bond is any contact within 0.45 Å of the covalent radii's sum that no third atom bridges at over 80°. Formation energies have the Fermi level at the method's own valence edge, and exchange atoms with fcc Pt and fcc Al. They leave out what the glass itself gained, where undoing the defect shows a gain. If the Pt held all the change, its formal valence would be the charge plus 3. An atom's spin or share is that in its Voronoi cell.", "charges_tried": ["+1", "0", "−1", "−2", "−3"], "site": "6 of 6", "place_angstrom": [8.94, 4.15, 6.28], "bonds_of_the_Al_that_was_there_in_r2scan": "O at 1.75, O at 1.77, O at 1.81, O at 1.81 Å", "the_host_cells_atoms_by_number_of_bonds_in_r2scan": {"Al": {"4": 12, "5": 7, "6": 1}, "O": {"2": 2, "3": 62, "4": 5, "5": 1}, "Zr": {"5": 2, "6": 11, "7": 6, "8": 1}}, "structure_before_relaxing_made_from_the_r2scan_host": {"lattice_angstrom": [[11.048, -0.117, -0.36], [-0.117, 11.041, 0.111], [-0.36, 0.111, 11.042]], "positions_angstrom": {"Al1": [9.02, 8.22, 4.74], "Al2": [2.65, 10.62, 2.35], "Al3": [5.67, 11.03, 6.75], "Al4": [3.94, 6.44, 6.28], "Al5": [9.62, 8.71, 8.34], "Al6": [8.91, 4.61, 0.63], "Al7": [7.13, 10.67, 3.68], "Al8": [0.46, 10.47, 6.82], "Al9": [2.37, 8.99, 0.42], "Al10": [9.7, 0.18, 9.19], "Al11": [9.42, 9.19, 0.56], "Al12": [5.94, 4.72, 7.82], "Al13": [8.61, 5.56, 3.72], "Al14": [2.95, 0.6, 6.79], "Al15": [5.96, 3.73, -0.02], "Al16": [3.17, 3.67, 6.39], "Al17": [4.29, 1.49, 4.34], "Al18": [1.43, 1.29, 10.84], "Al19": [6.25, 3.6, 3.49], "O20": [9.26, 1.82, 7.86], "O21": [4.35, 4.64, -0.03], "O22": [7.74, 8.59, 0.64], "O23": [0.22, 1.42, 3.34], "O24": [2.82, 5.28, 5.41], "O25": [0.23, 1.05, 9.61], "O26": [1.49, 5.88, 9.6], "O27": [1.78, 10.68, 0.77], "O28": [10.72, 8.59, 4.51], "O29": [8.55, 9.6, 3.78], "O30": [1.68, 7.55, 1.0], "O31": [3.62, 2.22, 7.44], "O32": [5.72, 3.59, 1.79], "O33": [7.41, 3.96, 7.15], "O34": [0.45, 3.9, 3.93], "O35": [10.13, 4.37, 7.55], "O36": [9.65, 5.37, 5.15], "O37": [1.59, 2.4, 1.07], "O38": [5.91, 9.32, 3.54], "O39": [2.02, 10.0, 6.14], "O40": [4.87, 10.57, 10.47], "O41": [3.09, 2.7, 4.82], "O42": [5.23, 8.0, 10.44], "O43": [5.68, 3.58, 9.15], "O44": [5.26, 7.21, 1.98], "O45": [4.41, 4.82, 7.06], "O46": [6.75, -0.06, 1.81], "O47": [1.39, 3.78, 6.79], "O48": [5.86, 2.08, 4.12], "O49": [8.96, 2.95, 1.48], "O50": [6.36, 1.15, 7.88], "O51": [6.65, 2.02, -0.24], "O52": [7.15, 5.06, 0.29], "O53": [8.7, 8.13, 6.46], "O54": [7.9, 3.97, 3.88], "O55": [1.0, 6.65, 3.8], "O56": [8.74, 3.92, 9.99], "O57": [5.43, 5.19, 3.74], "O58": [5.74, 6.82, 6.0], "O59": [4.36, 0.34, 5.65], "O60": [9.51, 10.76, 1.37], "O61": [3.49, 7.51, 7.73], "O62": [1.48, 9.86, 3.4], "O63": [1.16, 7.09, 6.46], "O64": [2.97, 2.02, 10.27], "O65": [9.52, 2.61, 5.52], "O66": [2.39, 8.85, 9.79], "O67": [6.97, 10.97, 5.52], "O68": [7.81, 7.06, 4.05], "O69": [10.34, 8.38, 1.8], "O70": [2.74, 4.47, 2.14], "O71": [0.64, 3.54, 9.71], "O72": [1.23, 1.02, 7.15], "O73": [7.97, 8.18, 8.98], "O74": [3.69, 7.66, 4.8], "O75": [0.21, 9.27, 8.04], "O76": [6.46, 6.23, 8.55], "O77": [0.48, 5.0, 0.7], "O78": [8.52, 1.05, 3.35], "O79": [5.72, 9.39, 7.47], "O80": [10.39, -0.08, 5.23], "O81": [10.4, 7.07, 8.55], "O82": [3.71, 9.41, 1.6], "O83": [3.69, 10.89, 8.27], "O84": [8.41, 0.96, 10.11], "O85": [9.07, 6.34, 10.84], "O86": [3.33, 1.05, 2.92], "O87": [9.8, 9.58, 10.03], "O88": [9.45, 5.4, 2.22], "O89": [9.04, 10.43, 7.76], "Zr90": [1.86, 2.72, 3.06], "Zr91": [5.63, 7.43, 3.99], "Zr92": [5.73, 9.27, 1.1], "Zr93": [1.75, 8.39, 4.85], "Zr94": [8.14, 1.14, 1.0], "Zr95": [4.26, 9.05, 9.01], "Zr96": [6.95, 7.81, 7.28], "Zr97": [9.71, 2.69, 3.41], "Zr98": [2.29, 4.18, 0.01], "Zr99": [0.23, 2.64, 8.04], "Zr100": [0.19, 6.7, 1.95], "Zr101": [4.57, 1.44, 9.24], "Zr102": [10.38, 5.26, 9.42], "Zr103": [4.54, 5.3, 1.92], "Zr104": [7.62, 2.53, 8.98], "Zr105": [0.82, 5.32, 5.46], "Zr106": [10.43, 10.3, 3.2], "Zr107": [8.82, 0.69, 6.12], "Zr108": [1.4, 7.54, 8.45], "Zr109": [7.1, 7.05, 10.41], "Pt110": [8.94, 4.15, 6.28]}}, "gap_in_hse06_ev": 5.43, "gap_in_r2scan_ev": 4.22, "levels": [{"charges": "+1/0", "above_valence_edge_in_hse06_ev": 1.16, "below_conduction_edge_in_hse06_ev": 4.27, "above_valence_edge_in_r2scan_ev": 0.46}, {"charges": "0/−1", "above_valence_edge_in_hse06_ev": 2.07, "below_conduction_edge_in_hse06_ev": 3.36, "above_valence_edge_in_r2scan_ev": 1.31}, {"charges": "−1/−2", "above_valence_edge_in_hse06_ev": 3.29, "below_conduction_edge_in_hse06_ev": 2.15, "above_valence_edge_in_r2scan_ev": 2.26}, {"charges": "−2/−3", "above_valence_edge_in_hse06_ev": 3.46, "below_conduction_edge_in_hse06_ev": 1.97, "above_valence_edge_in_r2scan_ev": 2.52}], "vertical_levels": [{"from_charge": "+1", "to_charge": "0", "above_valence_edge_in_hse06_ev": 2.51, "below_conduction_edge_in_hse06_ev": 2.92}, {"from_charge": "0", "to_charge": "+1", "above_valence_edge_in_hse06_ev": 0.04, "below_conduction_edge_in_hse06_ev": 5.4}, {"from_charge": "0", "to_charge": "−1", "above_valence_edge_in_hse06_ev": 3.46, "below_conduction_edge_in_hse06_ev": 1.97}, {"from_charge": "−1", "to_charge": "0", "above_valence_edge_in_hse06_ev": 0.81, "below_conduction_edge_in_hse06_ev": 4.63}, {"from_charge": "−1", "to_charge": "−2", "above_valence_edge_in_hse06_ev": 5.6, "below_conduction_edge_in_hse06_ev": -0.16, "notes_on_hse06": ["Here it lies within the conduction band."]}, {"from_charge": "−2", "to_charge": "−1", "above_valence_edge_in_hse06_ev": 1.83, "below_conduction_edge_in_hse06_ev": 3.6}, {"from_charge": "−2", "to_charge": "−3", "above_valence_edge_in_hse06_ev": 5.15, "below_conduction_edge_in_hse06_ev": 0.28}, {"from_charge": "−3", "to_charge": "−2", "above_valence_edge_in_hse06_ev": 1.81, "below_conduction_edge_in_hse06_ev": 3.63}], "u_by_charge_in_hse06_ev": {"0": 0.91, "−1": 1.22, "−2": 0.17}, "states_in_hse06": [{"charge": "+1", "unpaired_electrons": 0, "carriers": "on or beside the defect", "lowest_of_the_charges_tried_at_fermi_levels": "below 1.16 eV", "formation_energy_in_r2scan_ev": 7.61, "correction_included_in_hse06_ev": 0.31, "bonds_of_the_added_Pt": "O at 1.93, O at 1.93, O at 1.96, O at 1.97, O at 2.14 Å", "other_minima": [{"uncorrected_energy_over_this_in_hse06_ev": 0.21, "unpaired_electrons": 2}], "unpaired_electrons_tried_in_either_method": [0, 2, 4], "starts": {"HSE06": 2, "r²SCAN": 18}, "largest_force_ev_per_angstrom": 0.033, "relaxed_positions_of_atoms_that_moved_over_0.15_angstrom": {"Al12": [5.82, 4.69, 7.94], "O33": [7.24, 3.77, 7.29], "O35": [9.93, 4.37, 7.55], "O36": [9.89, 5.33, 4.93], "O54": [7.88, 4.08, 4.11], "O65": [9.65, 2.69, 5.48], "Zr105": [0.98, 5.32, 5.34], "Pt110": [8.7, 4.25, 6.08]}}, {"charge": "0", "unpaired_electrons": 1, "carriers": "on or beside the defect", "lowest_of_the_charges_tried_at_fermi_levels": "above 1.16 eV and below 2.07 eV", "formation_energy_in_r2scan_ev": 8.07, "bonds_of_the_added_Pt": "O at 1.95, O at 2.00, O at 2.01, O at 2.16, O at 2.21 Å", "atoms_with_most_spin": [{"atom": "Pt110", "spin": 0.67}, {"atom": "O65", "spin": 0.23, "from_the_added_atom_angstrom": 2.2, "bonds": "Zr at 2.08, Zr at 2.13, Pt at 2.21, Zr at 2.55 Å"}], "other_minima": [{"uncorrected_energy_over_this_in_hse06_ev": 0.32, "unpaired_electrons": 1}], "unpaired_electrons_tried_in_either_method": [1, 3], "starts": {"HSE06": 2, "r²SCAN": 11}, "largest_force_ev_per_angstrom": 0.018, "relaxed_positions_of_atoms_that_moved_over_0.15_angstrom": {"Al12": [5.84, 4.67, 7.93], "O33": [7.23, 3.72, 7.31], "O35": [9.94, 4.4, 7.58], "O36": [9.89, 5.47, 4.93], "O54": [7.89, 4.09, 4.11], "O65": [9.73, 2.52, 5.51], "Zr105": [0.94, 5.32, 5.35], "Pt110": [8.68, 4.37, 6.1]}}, {"charge": "−1", "unpaired_electrons": 0, "carriers": "on or beside the defect", "lowest_of_the_charges_tried_at_fermi_levels": "above 2.07 eV and below 3.29 eV", "formation_energy_in_r2scan_ev": 9.38, "correction_included_in_hse06_ev": -0.08, "bonds_of_the_added_Pt": "O at 1.97, O at 2.00, O at 2.04, O at 2.22 Å", "unpaired_electrons_tried_in_either_method": [0, 2], "starts": {"HSE06": 1, "r²SCAN": 12}, "largest_force_ev_per_angstrom": 0.04, "relaxed_positions_of_atoms_that_moved_over_0.15_angstrom": {"Al12": [5.82, 4.68, 7.95], "O33": [7.22, 3.78, 7.34], "O35": [9.95, 4.45, 7.58], "O36": [9.87, 5.65, 4.95], "O43": [5.55, 3.51, 9.24], "O48": [5.81, 2.21, 4.22], "O50": [6.27, 1.08, 7.98], "O54": [7.9, 4.11, 4.1], "O65": [9.94, 2.31, 5.52], "O80": [10.42, -0.27, 5.22], "Zr97": [9.79, 2.6, 3.55], "Zr99": [0.09, 2.68, 7.91], "Pt110": [8.6, 4.59, 6.15]}}, {"charge": "−2", "unpaired_electrons": 1, "carriers": "on or beside the defect", "lowest_of_the_charges_tried_at_fermi_levels": "above 3.29 eV and below 3.46 eV", "formation_energy_in_r2scan_ev": 11.64, "correction_included_in_hse06_ev": 0.0, "bonds_of_the_added_Pt": "O at 1.99, O at 2.15, O at 2.16, Zr at 2.96 Å", "atoms_with_most_spin": [{"atom": "Pt110", "spin": 0.67}, {"atom": "O35", "spin": 0.16, "from_the_added_atom_angstrom": 2.2, "bonds": "Zr at 2.11, Pt at 2.16, Zr at 2.22, Zr at 2.53 Å"}], "unpaired_electrons_tried_in_either_method": [1, 3], "starts": {"HSE06": 1, "r²SCAN": 13}, "largest_force_ev_per_angstrom": 0.039, "relaxed_positions_of_atoms_that_moved_over_0.15_angstrom": {"Al1": [9.13, 7.99, 4.77], "Al7": [7.21, 10.54, 3.68], "Al12": [5.72, 4.7, 8.04], "O29": [8.6, 9.45, 3.8], "O33": [7.22, 3.97, 7.49], "O35": [10.38, 4.6, 7.31], "O36": [9.72, 6.05, 4.97], "O43": [5.46, 3.47, 9.26], "O65": [9.78, 2.41, 5.49], "O68": [7.67, 7.05, 3.99], "O76": [6.21, 6.27, 8.66], "O79": [5.8, 9.27, 7.43], "O85": [9.0, 6.28, 10.7], "Zr96": [7.04, 7.56, 7.21], "Zr99": [0.12, 2.66, 7.92], "Zr105": [0.71, 5.31, 5.63], "Pt110": [8.47, 5.09, 6.43]}}, {"charge": "−3", "unpaired_electrons": 0, "carriers": "on or beside the defect", "lowest_of_the_charges_tried_at_fermi_levels": "above 3.46 eV", "formation_energy_in_r2scan_ev": 14.16, "correction_included_in_hse06_ev": 0.25, "bonds_of_the_added_Pt": "O at 1.99, O at 1.99, Zr at 3.24 Å", "unpaired_electrons_tried_in_either_method": [0, 2], "starts": {"HSE06": 1, "r²SCAN": 12}, "largest_force_ev_per_angstrom": 0.024, "relaxed_positions_of_atoms_that_moved_over_0.15_angstrom": {"Al1": [9.24, 7.91, 4.81], "Al4": [3.79, 6.46, 6.33], "Al7": [7.24, 10.48, 3.72], "Al12": [5.57, 4.74, 8.04], "O28": [10.85, 8.66, 4.56], "O29": [8.64, 9.38, 3.86], "O33": [6.84, 3.89, 7.21], "O35": [10.63, 4.9, 7.14], "O36": [9.93, 6.17, 4.69], "O43": [5.48, 3.51, 9.29], "O44": [5.12, 7.14, 2.05], "O45": [4.06, 4.89, 7.28], "O47": [1.39, 3.63, 6.63], "O51": [6.51, 1.95, -0.12], "O55": [1.17, 6.74, 3.73], "O56": [8.76, 3.78, 10.05], "O58": [5.62, 6.69, 6.07], "O63": [1.32, 7.14, 6.48], "O64": [2.94, 1.83, 10.14], "O65": [9.87, 2.43, 5.53], "O68": [7.66, 6.98, 4.14], "O71": [0.56, 3.6, 9.54], "O76": [6.17, 6.26, 8.69], "O78": [8.65, 0.88, 3.62], "O79": [5.84, 9.21, 7.45], "O81": [10.48, 7.19, 8.72], "O83": [3.92, 10.83, 8.16], "O85": [8.95, 6.24, 10.68], "O88": [9.39, 5.48, 2.08], "Zr96": [7.04, 7.5, 7.23], "Zr97": [9.74, 2.62, 3.55], "Zr98": [2.16, 4.24, -0.06], "Zr99": [0.16, 2.64, 7.83], "Zr102": [10.3, 5.29, 9.26], "Zr104": [7.62, 2.68, 8.78], "Zr105": [0.72, 5.36, 5.6], "Pt110": [8.66, 4.69, 7.13]}}]}